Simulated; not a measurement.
{"formula": "Sn3Te2I2", "space_group": "C2/m", "property": "refractive index and optical absorption", "method": {"name": "r²SCAN+rVV10 by independent particles, moved to HSE06's gap, without excitons, local fields, phonons or spin–orbit coupling", "program": "dft", "known_error": "In our tests on 54 crystals with direct gaps over 1.2 eV, it missed the refractive index measured below the gap by 3% on average, while Abbe numbers were about a quarter too high, and absorption near the edge was often only half the measured."}, "notes": ["If p, d or f levels of Te and I form a band edge, spin–orbit coupling mixes them, which can shrink the spread between polarisations.", "Coordinates of k are in the reciprocal axes of the conventional cell.", "The remaining notes are on the crystal's structure and ground state.", "Without spin–orbit coupling, a narrow gap in r²SCAN+rVV10 of a compound of Sb, Te, Hg or Tl can be too wide as well as too narrow.", "With spin–orbit coupling a gap in r²SCAN+rVV10 is usually too narrow, so it needn't be nearer the real one than the gap without."], "caution": "Some of these results are doubtful; see the notes after them.", "values": {"refractive_index_at_long_wavelengths": 4.01, "electronic_permittivity": 16.1, "refractive_index_at_589_nm": 5.16, "refractive_index_at_589_nm_by_polarisation": {"along b": 5.13, "at 41° from c": 4.6, "at 32° from a": 5.82}, "birefringence_at_long_wavelengths": 0.996, "birefringence_at_589_nm": 1.221, "abbe_number": null, "onset_of_direct_absorption_at_1_per_μm_eV": 1.05, "onset_above_band_gap_eV": 0.08, "onset_of_direct_absorption_at_10_per_μm_eV": 1.45, "direct_absorption_at_589_nm_per_μm": 67, "efficiency_of_an_ideal_solar_cell_0.5_μm_thick_by_direct_absorption_percent": 29.2}, "structure": {"cell": {"a": 14.825, "b": 4.482, "c": 7.79, "beta": 98.56}, "sites": [["Sn", "2a", 0, 0, 0], ["Sn", "4i", 0.2561, 0, 0.7747], ["Te", "4i", 0.3728, 0, 0.1226], ["I", "4i", 0.1137, 0, 0.3736]], "relaxed_in": "r²SCAN+rVV10", "starting_structure": "a calculated one from the Alexandria database"}, "ground_state": {"method": "r²SCAN+rVV10", "program": "dft", "energy_above_hull_meV_per_atom": 26, "magnetic_order": "none"}, "notes_on_the_results": {"notes": ["Every transition is moved up by 0.19 eV, which makes the least direct gap 0.97 eV, as in HSE06. That is also its band gap, to within 0.02 eV.", "The transition across r²SCAN+rVV10's least direct gap, at a point near k = (0.92, 0, 0.13), is allowed: its Kane energy 2|p|²/m is 1.11 eV, as a mean over polarisations.", "Some polarisation reaches 1 per μm at 0.98 eV, and at 1.50 eV all of them do, a spread of 0.52 eV. The first polarisation lies at 19° from a and the last nearly perpendicular to the ab plane, 76° apart.", "Up to 8 eV, the mean ε₂, smoothed by 0.1 eV, has peaks of 29 at 2.2 eV, 18 at 3.6 eV and 4.3 at 7.1 eV.", "Light of 589 nm lies above the direct gap, so the index there is the real part of a complex one, which we haven't tested and which can change fast with the wavelength. The mean index doesn't rise from 656 nm to 486, where it is 5.63 and 3.24, so it has no Abbe number.", "Sunlight (AM1.5G) offers 50.2 mA/cm² above the band gap of 0.96 eV, of which a film 500 nm thick on a mirror, with no reflection at its front, absorbs 47.0. With only the radiative loss of a perfect absorber with that gap, a film's efficiency would be 29.2%.", "Spin–orbit coupling, which is left out, narrows the least direct gap by 0.17 eV, and may move the onsets by as much.", "The onsets share the error of HSE06's gap. In our tests on 27 semiconductors to which it gave under 1 eV, HSE06 missed the measured gap by 0.2 eV on average."]}, "run_times": {"this_property": ["HSE06 single point with band energies (7 atoms, 72 k-points, bands at 9 k-points): 29 s on 16 vCPUs (Intel Xeon).", "r²SCAN+rVV10 single point with independent-particle optics (7 atoms, 128 k-points, 98 bands, k·p interpolation between the k-points): 1.8 min on 4 vCPUs (Intel Xeon).", "r²SCAN+rVV10 single point with independent-particle optics (7 atoms, 128 k-points, 1 k-point for the optics, 13 empty bands): 62 s on 4 vCPUs (Intel Xeon).", "Together these used 19 vCPU-minutes."]}}